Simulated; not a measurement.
{"formula": "B2AsP", "space_group": "P-4m2", "property": "point defect", "of": {"defect": "O on As's site"}, "method": {"name": "r²SCAN supercell at one k-point, searched from several starting structures in PBEsol, corrected for its size, and set against HSE06's band edges", "program": "VASP 6.6.1, with our DFT code for the band edges and the permittivity, and pydefect 0.10.1 for the correction"}, "notes": ["Charges from +1 to −3 were calculated, in a supercell of 68 atoms whose images lie 9.9 Å apart. There, at one mean-value k-point, away from Γ, VASP relaxed 16 defect structures with PBEsol, and then, with r²SCAN, the best at each charge that the defect held. A relaxation stops, often at its first step in the second functional, once it is predicted to gain under 4 meV more in the first or 8 meV in the second, and that gain is counted. One that runs out of steps may have up to 50 meV left. The size correction (after Kumagai and Oba) uses a static permittivity of 9.1 to 9.2 by axis.", "O₂ is taken as no richer than at 1000 K and 1 bar, and all else is at 0 K.", "Only the nearest neighbours are listed, so longer bonds may be left out.", "The remaining notes are on the crystal's structure and ground state.", "The gap in r²SCAN is typically 20 to 30% too narrow, by our tests."], "caution": "Some of these results are doubtful; see the notes after them.", "structure": {"cell": {"a": 3.293, "c": 4.661}, "sites": [["B", "2g", 0, 0.5, 0.2624], ["As", "1a", 0, 0, 0], ["P", "1c", 0.5, 0.5, 0.5]], "relaxed_in": "r²SCAN", "starting_structure": "a calculated one from the Alexandria database"}, "values": {"host_band_gap_eV": 1.8, "stable_charges": [1, 0, -1], "transition_levels": [{"charges": "+1/0", "above_valence_band_eV": 0.34, "below_conduction_band_eV": 1.46}, {"charges": "0/-1", "above_valence_band_eV": 1.36, "below_conduction_band_eV": 0.44}], "formation_energy_with_fermi_level_at_valence_band_top_eV": {"+1": 3.96, "0": 4.31, "-1": 5.67}, "formation_energy_with_fermi_level_in_mid_gap_eV": 4.31, "growth_for_these_energies": {"favours_the_defect": "most", "chemical_potentials_from_elements_at_0_K_eV": {"O": -4.06, "As": 0.0}, "in_equilibrium_with": ["the phases into which the crystal would decompose, in its place", "elemental As", "solid BP from the Materials Project", "solid B₆P from the Materials Project", "solid B₂O₃ from the Materials Project"]}, "unpaired_electrons": {"+1": 0, "0": 1, "-1": 0}, "capture_of_a_carrier": {"charge_before": -1, "captures": "hole", "zero_phonon_line_eV": 1.36, "relaxation_energy_eV": 0.26, "mean_phonon_energy_meV": 51, "huang_rhys_factor": 5.2, "classical_barrier_to_nonradiative_capture_eV": 1.14, "emission_peak_if_radiative_eV": 1.1, "emission_width_at_300_K_eV": 0.31}}, "ground_state": {"method": "r²SCAN", "program": "our DFT code", "energy_above_hull_meV_per_atom": 29, "magnetic_order": "none"}, "notes_on_the_results": {"notes": ["Aligned by the mean electrostatic potential, HSE06's valence-band top lies 0.34 eV below r²SCAN's, and its conduction-band bottom 0.16 eV above r²SCAN's, whose gap is 1.31 eV with the supercell's settings. Unless it is said below, a deep level stays put while those edges move, so its depth changes by that edge's shift.", "At a charge of +1, it has 3 B at 1.63 to 1.69 Å, where As had 4 B at 2.05 Å (of which 1 B is now 2.77 Å away), and lies 0.4 Å off the site. At a charge of 0, with one unpaired electron and 59% of the atoms' spin on two B, it has 2 B at 1.45 Å, where As had 4 B at 2.05 Å (of which 2 B are now 2.70 Å away), and lies 0.7 Å off the site. At a charge of −1, it has 2 B at 1.43 Å, where As had 4 B at 2.05 Å (of which 2 B are now 2.68 Å away), and lies 0.8 Å off the site.", "These energies put the crystal 29 meV per atom above its competing phases of other formulas, which is within the functional's error, so it is taken as level with them, which narrows the chemical potentials' range or fixes them.", "At a charge of −1 the defect can capture a hole from the valence-band top, which frees 1.36 eV. The atoms then move, by 1.5 amu^½ Å in mass-weighted distance, and give 0.26 eV to phonons, so the emission peaks at 1.10 eV. By the forces that set off that motion, the phonons' mean energy is 51 meV, and so the Huang–Rhys factor is 5.2. That makes the band 0.27 eV wide at half its height in the cold, and 0.31 eV at 300 K. The two states' parabolas cross 1.1 eV up, which is the classical barrier to capture without light. Any error in HSE06's gap passes into these energies. Stiff modes rule the phonons' mean energy, so the Huang–Rhys factor is a lower bound. In our tests in GaN, this method's emission peaks were 0.15 to 0.9 eV too low.", "These numbers aren't settled, and are only for information. With the Fermi level at the valence-band top, the formation energy came out at 7.92 eV at a charge of −2.", "With the Fermi level at the valence-band top, the formation energy is 11.29 eV at a charge of −3. By these runs that charge is never stable, and in a larger cell the defect may not keep it."], "on_the_method": {"known_error": "Twenty donors' levels were 0.15 eV from measured ones on average, but the seven deeper than 0.1 eV were 0.4 off and the worst 1.4; formation energies were 0.5 eV off for Schottky and Frenkel pairs, nearly all in halides, and a like calculation of neutral oxygen vacancies was 0.8 eV off."}}, "run_times": {"this_property": ["Our DFT code, r²SCAN single point (4 atoms, 245 k-points): 5 s on 4 vCPUs (Intel Xeon).", "Our DFT code, HSE06 single point with band energies (4 atoms, 256 k-points, bands at 3 k-points): 16 s on 16 vCPUs (Intel Xeon).", "Our DFT code, r²SCAN single point with band energies (4 atoms, 567 k-points, bands at 4 k-points): 7 s on 4 vCPUs (Intel Xeon).", "Our DFT code, r²SCAN DFPT Γ-point phonons, permittivity and Born charges with their ground state (4 atoms, 490 k-points, 1,690-point k-mesh for the density and further k-points of its own for the field's response): 53 s on 4 vCPUs (AMD EPYC).", "pydefect, finite-size charge corrections, 17 runs: 2 to 3 s each on 4 vCPUs (AMD EPYC), summing to 40 s.", "Its runs, timed or not, include those on the perfect crystal, and any on an element, but not those behind its hull of competing phases."]}}